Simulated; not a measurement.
{"material": "amorphous Hf₀.₆Y₀.₄O₁.₅₄N₀.₁₇ on SiGe", "family": "amorphous insulators on silicon, germanium and other cubic channels", "design": {"channel": "SiGe", "host": "Hf", "guest": "Y", "share": 0.4, "nitrogen": 0.1}, "what": "one periodic stack of amorphous Hf₀.₆Y₀.₄O₁.₅₄N₀.₁₇ and SiGe(001), with two interfaces", "formula": "Hf26Y17Ge44N9O80Si44", "method": "A stack is periodic, with two abrupt interfaces on SiGe(001), and has no native oxide, interlayer, hydrogen or fixed charge. The insulator has just enough extra anions to take the electrons of the faces' cut bonds. The channel is an unstrained, ordered cell of eight atoms, and not a random alloy. The insulator was melted and quenched between the faces by the learned potential PET-MAD, with every mass set to 25 u, under restraints that keep the channel whole, its back bonds free of anions, the anions apart and the film unpolarised. Then r²SCAN relaxed it for up to about eight steps at one k-point, with the channel's inner planes held, and lined up the two sides by the potentials at their atoms. The insulator's edges are medians over 6 cells of the glass alone, which PET-MAD quenched and r²SCAN relaxed. They are from PBE0 with 1/ε∞ of exact exchange, in one snapshot of PET-MAD's zero-point and 300 K vibrations. The channel's edges are HSE06's at r²SCAN's lattice, with the valence edge raised as spin–orbit coupling raises r²SCAN's. The code is our DFT code, but for the channel's lattice and spin–orbit shift and the glass's ε∞, which are VASP's.", "check_against_measurements": {"summary": "This method failed its check, against internal photoemission from one group on 12 channels and photoemission from seven groups on silicon. Between channels, a change in the insulator's conduction edge over the channel's valence edge was 0.68 eV off (root mean square), where 0.5 was allowed and predicting no change gives 0.70. A change of insulator was 0.69 eV off for electrons, against 0.64, and 0.87 for holes, against 0.92. Without silica, both were about twice as far off as predicting no change. Against internal photoemission, the conduction edges of insulators other than silica lay 0.5 eV too low on silicon, on average, and 0.5 eV too high on germanium. Barriers for holes were 0.7 eV too high on average, and Al₂O₃'s and HfO₂'s on silicon 0.9 to 2.3 eV too high. Nine of the alloy channels weren't compared, SiGe among them. The channel's gap, which the barrier for electrons subtracts, is unchecked, as are the density, the permittivity and the bonds.", "properties": {}}, "caveats": ["The potential feels no long-range field, and it sets where the ions near the interface end up, and so the interface's dipole. Melting eight pairs again in r²SCAN moved their mean barriers by up to 0.7 eV, and the standard errors leave that out.", "A stack has a gap if r²SCAN gives it over 0.3 eV at its one k-point. The others are averaged in, and the mean is unsound if they are the majority.", "By our own rule, a cell is partly crystallised if its cations' strongest Bragg peak is over half a perfect crystal's. Glassy ones have 0.15 to 0.4 of it, and some lie between.", "The hybrid's gaps of these glasses can miss those of real films by about 2 eV either way. Silica's is 9.9 eV against a measured 8.9 (Afanas'ev and Stesmans, 2000)."], "this_stack": {"electron_barrier_ev": 2.102, "hole_barrier_ev": 2.234, "r2scan_gap_at_one_k_point_ev": 0.872}, "mean_of_all_stacks": {"electron_barrier_ev": 1.883, "hole_barrier_ev": 2.455, "percent_with_a_gap": 90.0}, "partly_crystallised": false, "strongest_bragg_peak_of_the_cations": 0.378, "mean_atom_of_the_channel_faces": {"bonds_to_insulator_anions": 2.0, "bonds_to_insulator_cations": 0.0, "bonds_along_the_face": 0.0, "share_with_under_four_bonds": 0.0}, "largest_force_left_ev_angstrom": 0.177, "quench_ps": 13.8, "structure_from_learned_potential": {"lattice_angstrom": [[11.106, 0.0, 0.0], [0.0, 11.106, 0.0], [0.0, 0.0, 30.533]], "sites_fractional": [["Si", 0.9757, 0.996, 0.4473], ["Ge", 0.2678, 0.2681, 0.4451], ["Si", 0.9772, 0.4692, 0.4595], ["Ge", 0.2443, 0.8154, 0.4724], ["Si", 0.4899, 0.9879, 0.4567], ["Ge", 0.7657, 0.2625, 0.4525], ["Si", 0.4777, 0.4753, 0.4627], ["Ge", 0.7739, 0.766, 0.4509], ["Si", 0.1177, 0.3828, 0.4076], ["Ge", 0.3902, 0.1224, 0.4073], ["Si", 0.1235, 0.887, 0.4091], ["Ge", 0.3748, 0.6337, 0.4198], ["Si", 0.6148, 0.3787, 0.4122], ["Ge", 0.8763, 0.1342, 0.4033], ["Si", 0.6231, 0.8788, 0.41], ["Ge", 0.8895, 0.618, 0.4107], ["Si", 0.007, 0.2539, 0.3618], ["Ge", 0.25, 0.0051, 0.3633], ["Si", 0.008, 0.7509, 0.365], ["Ge", 0.2516, 0.5114, 0.3667], ["Si", 0.5081, 0.2527, 0.3633], ["Ge", 0.7454, 0.0015, 0.363], ["Si", 0.5004, 0.7474, 0.3671], ["Ge", 0.746, 0.502, 0.366], ["Si", 0.1223, 0.125, 0.3183], ["Ge", 0.3778, 0.375, 0.3183], ["Si", 0.1223, 0.625, 0.3183], ["Ge", 0.3778, 0.875, 0.3183], ["Si", 0.6223, 0.125, 0.3183], ["Ge", 0.8778, 0.375, 0.3183], ["Si", 0.6223, 0.625, 0.3183], ["Ge", 0.8778, 0.875, 0.3183], ["Si", 0.0027, 0.0, 0.2728], ["Ge", 0.2472, 0.25, 0.2728], ["Si", 0.0027, 0.5, 0.2728], ["Ge", 0.2472, 0.75, 0.2728], ["Si", 0.5027, 0.0, 0.2728], ["Ge", 0.7472, 0.25, 0.2728], ["Si", 0.5027, 0.5, 0.2728], ["Ge", 0.7472, 0.75, 0.2728], ["Si", 0.1223, 0.375, 0.2273], ["Ge", 0.3778, 0.125, 0.2273], ["Si", 0.1223, 0.875, 0.2273], ["Ge", 0.3778, 0.625, 0.2273], ["Si", 0.6223, 0.375, 0.2273], ["Ge", 0.8778, 0.125, 0.2273], ["Si", 0.6223, 0.875, 0.2273], ["Ge", 0.8778, 0.625, 0.2273], ["Si", 0.0027, 0.25, 0.1819], ["Ge", 0.2472, 0.0, 0.1819], ["Si", 0.0027, 0.75, 0.1819], ["Ge", 0.2472, 0.5, 0.1819], ["Si", 0.5027, 0.25, 0.1819], ["Ge", 0.7472, 0.0, 0.1819], ["Si", 0.5027, 0.75, 0.1819], ["Ge", 0.7472, 0.5, 0.1819], ["Si", 0.1223, 0.125, 0.1364], ["Ge", 0.3778, 0.375, 0.1364], ["Si", 0.1223, 0.625, 0.1364], ["Ge", 0.3778, 0.875, 0.1364], ["Si", 0.6223, 0.125, 0.1364], ["Ge", 0.8778, 0.375, 0.1364], ["Si", 0.6223, 0.625, 0.1364], ["Ge", 0.8778, 0.875, 0.1364], ["Si", 0.0076, 0.9995, 0.0907], ["Ge", 0.2505, 0.2467, 0.0886], ["Si", 0.0087, 0.4936, 0.0953], ["Ge", 0.2532, 0.7433, 0.0911], ["Si", 0.5032, 0.0067, 0.0901], ["Ge", 0.7461, 0.2456, 0.0866], ["Si", 0.5044, 0.4972, 0.0861], ["Ge", 0.7445, 0.7473, 0.093], ["Si", 0.1237, 0.3804, 0.0467], ["Ge", 0.3849, 0.13, 0.0398], ["Si", 0.1295, 0.8707, 0.0477], ["Ge", 0.3781, 0.6261, 0.0399], ["Si", 0.6221, 0.3697, 0.0366], ["Ge", 0.8847, 0.1156, 0.042], ["Si", 0.6249, 0.8774, 0.0484], ["Ge", 0.8818, 0.6156, 0.0549], ["Si", 0.9956, 0.265, 0.0029], ["Ge", 0.2823, 0.9641, 0.9997], ["Si", 0.9944, 0.745, 0.0114], ["Ge", 0.2081, 0.5299, 0.9962], ["Si", 0.5015, 0.2468, 0.9855], ["Ge", 0.7903, 0.9414, 0.0007], ["Si", 0.5019, 0.7679, 0.0003], ["Ge", 0.7878, 0.485, 0.0005], ["O", 0.214, 0.9442, 0.5115], ["Hf", 0.1604, 0.122, 0.9014], ["Y", 0.8659, 0.4351, 0.7039], ["O", 0.2102, 0.392, 0.6903], ["O", 0.8953, 0.7198, 0.8859], ["O", 0.2716, 0.2494, 0.8835], ["O", 0.7659, 0.7382, 0.5078], ["Y", 0.3551, 0.8805, 0.8959], ["O", 0.0327, 0.513, 0.5059], ["O", 0.9745, 0.083, 0.7761], ["O", 0.9266, 0.8322, 0.7564], ["O", 0.1929, 0.7283, 0.891], ["O", 0.52, 0.5674, 0.7937], ["O", 0.2868, 0.1699, 0.6755], ["O", 0.232, 0.0024, 0.9467], ["O", 0.2322, 0.8117, 0.5998], ["Y", 0.6043, 0.3555, 0.8877], ["Hf", 0.8571, 0.0981, 0.7253], ["O", 0.476, 0.5212, 0.8966], ["Hf", 0.3791, 0.1874, 0.6179], ["O", 0.2601, 0.0785, 0.585], ["Hf", 0.1119, 0.5281, 0.6561], ["Y", 0.6247, 0.7299, 0.5576], ["O", 0.2457, 0.0137, 0.8599], ["O", 0.0313, 0.5663, 0.716], ["N", 0.4953, 0.3092, 0.8293], ["O", 0.0709, 0.2569, 0.567], ["Hf", 0.6452, 0.058, 0.9097], ["O", 0.8898, 0.3555, 0.9808], ["Hf", 0.4795, 0.423, 0.5683], ["O", 0.0667, 0.8766, 0.6853], ["O", 0.24, 0.0848, 0.7522], ["O", 0.733, 0.0973, 0.7763], ["O", 0.693, 0.939, 0.5606], ["Hf", 0.4027, 0.0656, 0.7138], ["Hf", 0.8931, 0.8054, 0.8245], ["O", 0.5707, 0.1355, 0.9621], ["O", 0.994, 0.05, 0.4965], ["Hf", 0.324, 0.6561, 0.5921], ["O", 0.3847, 0.9081, 0.6917], ["O", 0.2979, 0.5511, 0.7491], ["O", 0.7238, 0.9306, 0.9457], ["Hf", 0.6584, 0.6374, 0.7552], ["O", 0.0161, 0.3435, 0.7464], ["O", 0.5073, 0.5791, 0.6022], ["O", 0.0616, 0.5762, 0.813], ["Hf", 0.1551, 0.2287, 0.7225], ["N", 0.2025, 0.4804, 0.941], ["O", 0.0807, 0.649, 0.9834], ["Y", 0.048, 0.6038, 0.9112], ["O", 0.1409, 0.5431, 0.5902], ["O", 0.8, 0.9569, 0.8417], ["O", 0.0045, 0.68, 0.6407], ["O", 0.6374, 0.7723, 0.8842], ["Hf", 0.9168, 0.2812, 0.9112], ["O", 0.6922, 0.5096, 0.8649], ["Hf", 0.6532, 0.6068, 0.6461], ["O", 0.3995, 0.8761, 0.467], ["O", 0.7875, 0.9514, 0.7003], ["Y", 0.9465, 0.6018, 0.5712], ["O", 0.3992, 0.7433, 0.8469], ["Y", 0.6436, 0.2801, 0.7707], ["Y", 0.9553, 0.2045, 0.6202], ["Hf", 0.5547, 0.637, 0.8554], ["O", 0.074, 0.8243, 0.8233], ["O", 0.5391, 0.1305, 0.6736], ["O", 0.0002, 0.7787, 0.5583], ["Y", 0.3783, 0.9451, 0.5527], ["O", 0.8699, 0.3754, 0.4711], ["O", 0.5594, 0.7952, 0.7558], ["Hf", 0.0636, 0.8554, 0.617], ["O", 0.9505, 0.4387, 0.8855], ["O", 0.518, 0.0471, 0.5042], ["O", 0.7154, 0.4322, 0.6545], ["O", 0.2572, 0.7909, 0.7715], ["Hf", 0.3945, 0.4285, 0.793], ["O", 0.5008, 0.0699, 0.5921], ["Hf", 0.1289, 0.4808, 0.763], ["O", 0.763, 0.2457, 0.7047], ["Y", 0.1881, 0.4012, 0.538], ["O", 0.5498, 0.4964, 0.5081], ["O", 0.7725, 0.6542, 0.6976], ["N", 0.8855, 0.8144, 0.9822], ["Y", 0.3892, 0.737, 0.7234], ["O", 0.8786, 0.8904, 0.4618], ["O", 0.4014, 0.8579, 0.9746], ["Hf", 0.3952, 0.4517, 0.6873], ["O", 0.8061, 0.2976, 0.8158], ["Hf", 0.3239, 0.4208, 0.8996], ["O", 0.0167, 0.0184, 0.5852], ["O", 0.3351, 0.5293, 0.5467], ["Hf", 0.6456, 0.2675, 0.6449], ["N", 0.7602, 0.6892, 0.8047], ["O", 0.0513, 0.2122, 0.9568], ["O", 0.8691, 0.8681, 0.6297], ["Hf", 0.8666, 0.1306, 0.8284], ["O", 0.45, 0.3295, 0.9458], ["N", 0.4657, 0.3522, 0.6386], ["Y", 0.685, 0.9587, 0.637], ["O", 0.6079, 0.2947, 0.5724], ["O", 0.8014, 0.5674, 0.9516], ["O", 0.2968, 0.5998, 0.657], ["Hf", 0.6478, 0.1252, 0.5521], ["Hf", 0.2172, 0.6975, 0.8279], ["O", 0.3632, 0.3822, 0.4716], ["O", 0.7379, 0.4649, 0.7591], ["Hf", 0.131, 0.1012, 0.539], ["Y", 0.8792, 0.915, 0.5387], ["O", 0.2816, 0.507, 0.8409], ["O", 0.0093, 0.1527, 0.6885], ["O", 0.3442, 0.3, 0.5672], ["N", 0.7536, 0.2013, 0.8961], ["O", 0.2399, 0.3258, 0.7758], ["Y", 0.8476, 0.4961, 0.8243], ["O", 0.1969, 0.2227, 0.4942], ["O", 0.6017, 0.7069, 0.97], ["O", 0.4735, 0.3586, 0.7367], ["O", 0.7573, 0.6092, 0.5906], ["N", 0.7589, 0.1486, 0.6106], ["Hf", 0.901, 0.7955, 0.6916], ["Y", 0.6145, 0.939, 0.8028], ["Y", 0.3796, 0.1356, 0.8275], ["O", 0.4908, 0.074, 0.7714], ["N", 0.5134, 0.0136, 0.8662], ["O", 0.4338, 0.7638, 0.5552], ["O", 0.5243, 0.5887, 0.6975], ["O", 0.9812, 0.4051, 0.6433], ["Y", 0.1123, 0.9188, 0.7597], ["Hf", 0.7576, 0.7382, 0.9319], ["O", 0.6141, 0.7792, 0.63], ["O", 0.7397, 0.1763, 0.4997], ["N", 0.0041, 0.1638, 0.8715]]}, "structure_after_r2scan": {"lattice_angstrom": [[11.106, 0.0, 0.0], [0.0, 11.106, 0.0], [0.0, 0.0, 30.533]], "sites_fractional": [["Si", 0.9707, 0.9945, 0.4483], ["Ge", 0.2689, 0.2658, 0.447], ["Si", 0.9759, 0.4674, 0.4588], ["Ge", 0.2542, 0.8231, 0.4633], ["Si", 0.4936, 0.9923, 0.4551], ["Ge", 0.763, 0.2623, 0.4519], ["Si", 0.4766, 0.4766, 0.4636], ["Ge", 0.7728, 0.7647, 0.4506], ["Si", 0.1192, 0.3792, 0.4091], ["Ge", 0.388, 0.1238, 0.4072], ["Si", 0.1177, 0.8897, 0.4076], ["Ge", 0.3702, 0.6347, 0.4219], ["Si", 0.6134, 0.3794, 0.4127], ["Ge", 0.8756, 0.1351, 0.4038], ["Si", 0.6253, 0.879, 0.41], ["Ge", 0.888, 0.618, 0.4108], ["Si", 0.0072, 0.2535, 0.3618], ["Ge", 0.2498, 0.0055, 0.3626], ["Si", 0.0057, 0.7491, 0.3642], ["Ge", 0.2499, 0.5097, 0.3672], ["Si", 0.5072, 0.2532, 0.3632], ["Ge", 0.7468, 0.0009, 0.3626], ["Si", 0.4987, 0.7488, 0.3676], ["Ge", 0.7459, 0.5006, 0.3656], ["Si", 0.1223, 0.125, 0.3183], ["Ge", 0.3778, 0.375, 0.3183], ["Si", 0.1223, 0.625, 0.3183], ["Ge", 0.3778, 0.875, 0.3183], ["Si", 0.6223, 0.125, 0.3183], ["Ge", 0.8778, 0.375, 0.3183], ["Si", 0.6223, 0.625, 0.3183], ["Ge", 0.8778, 0.875, 0.3183], ["Si", 0.0027, 0.0, 0.2728], ["Ge", 0.2472, 0.25, 0.2728], ["Si", 0.0027, 0.5, 0.2728], ["Ge", 0.2472, 0.75, 0.2728], ["Si", 0.5027, 0.0, 0.2728], ["Ge", 0.7472, 0.25, 0.2728], ["Si", 0.5027, 0.5, 0.2728], ["Ge", 0.7472, 0.75, 0.2728], ["Si", 0.1223, 0.375, 0.2273], ["Ge", 0.3778, 0.125, 0.2273], ["Si", 0.1223, 0.875, 0.2273], ["Ge", 0.3778, 0.625, 0.2273], ["Si", 0.6223, 0.375, 0.2273], ["Ge", 0.8778, 0.125, 0.2273], ["Si", 0.6223, 0.875, 0.2273], ["Ge", 0.8778, 0.625, 0.2273], ["Si", 0.0027, 0.25, 0.1819], ["Ge", 0.2472, 0.0, 0.1819], ["Si", 0.0027, 0.75, 0.1819], ["Ge", 0.2472, 0.5, 0.1819], ["Si", 0.5027, 0.25, 0.1819], ["Ge", 0.7472, 0.0, 0.1819], ["Si", 0.5027, 0.75, 0.1819], ["Ge", 0.7472, 0.5, 0.1819], ["Si", 0.1223, 0.125, 0.1364], ["Ge", 0.3778, 0.375, 0.1364], ["Si", 0.1223, 0.625, 0.1364], ["Ge", 0.3778, 0.875, 0.1364], ["Si", 0.6223, 0.125, 0.1364], ["Ge", 0.8778, 0.375, 0.1364], ["Si", 0.6223, 0.625, 0.1364], ["Ge", 0.8778, 0.875, 0.1364], ["Si", 0.0057, 0.9996, 0.0906], ["Ge", 0.248, 0.2493, 0.0894], ["Si", 0.0051, 0.4962, 0.0953], ["Ge", 0.2524, 0.7437, 0.0906], ["Si", 0.5028, 0.0063, 0.0896], ["Ge", 0.7467, 0.244, 0.0871], ["Si", 0.5015, 0.4982, 0.0863], ["Ge", 0.7434, 0.7482, 0.0924], ["Si", 0.1209, 0.3828, 0.0472], ["Ge", 0.3789, 0.1309, 0.0407], ["Si", 0.1236, 0.8675, 0.0472], ["Ge", 0.3759, 0.6264, 0.0384], ["Si", 0.6202, 0.3683, 0.0383], ["Ge", 0.8811, 0.1123, 0.041], ["Si", 0.6223, 0.8754, 0.0465], ["Ge", 0.8805, 0.6176, 0.0534], ["Si", 0.9909, 0.2675, 0.0048], ["Ge", 0.2718, 0.9682, 0.0014], ["Si", 0.9938, 0.7407, 0.0077], ["Ge", 0.2033, 0.5302, 0.995], ["Si", 0.5041, 0.2403, 0.9887], ["Ge", 0.7885, 0.9343, 0.9985], ["Si", 0.4946, 0.7721, 0.9976], ["Ge", 0.7796, 0.4859, 0.0014], ["O", 0.2171, 0.9241, 0.5087], ["Hf", 0.153, 0.1272, 0.903], ["Y", 0.8619, 0.4229, 0.7044], ["O", 0.21, 0.3989, 0.6963], ["O", 0.8982, 0.7176, 0.8839], ["O", 0.2678, 0.2504, 0.8847], ["O", 0.764, 0.7304, 0.5068], ["Y", 0.3371, 0.8823, 0.897], ["O", 0.0307, 0.5077, 0.5058], ["O", 0.9717, 0.0966, 0.7812], ["O", 0.9091, 0.8876, 0.7519], ["O", 0.1933, 0.7376, 0.8848], ["O", 0.5206, 0.5693, 0.7949], ["O", 0.2799, 0.172, 0.676], ["O", 0.2204, 0.0055, 0.9482], ["O", 0.2293, 0.8035, 0.5999], ["Y", 0.6201, 0.3594, 0.8829], ["Hf", 0.8509, 0.076, 0.7299], ["O", 0.4901, 0.5162, 0.903], ["Hf", 0.3766, 0.1772, 0.6192], ["O", 0.263, 0.0661, 0.5838], ["Hf", 0.106, 0.5239, 0.6571], ["Y", 0.6163, 0.7059, 0.5533], ["O", 0.2335, 0.0166, 0.8609], ["O", 0.0235, 0.5637, 0.7164], ["N", 0.4879, 0.3132, 0.8307], ["O", 0.067, 0.2437, 0.5684], ["Hf", 0.6351, 0.0605, 0.9144], ["O", 0.8849, 0.3584, 0.983], ["Hf", 0.4712, 0.4142, 0.5688], ["O", 0.0598, 0.8643, 0.6847], ["O", 0.2362, 0.0919, 0.7539], ["O", 0.7269, 0.0932, 0.7783], ["O", 0.6854, 0.9351, 0.5574], ["Hf", 0.3983, 0.0688, 0.7159], ["Hf", 0.8928, 0.8058, 0.8235], ["O", 0.5737, 0.1207, 0.9716], ["O", 0.9952, 0.0433, 0.4977], ["Hf", 0.3187, 0.6477, 0.5917], ["O", 0.3905, 0.9117, 0.6923], ["O", 0.2813, 0.5801, 0.7619], ["O", 0.724, 0.9268, 0.9428], ["Hf", 0.6636, 0.6325, 0.7547], ["O", 0.0078, 0.3434, 0.7496], ["O", 0.4994, 0.5704, 0.6027], ["O", 0.0704, 0.564, 0.8191], ["Hf", 0.1471, 0.2313, 0.7248], ["N", 0.2095, 0.4796, 0.94], ["O", 0.0795, 0.6474, 0.9788], ["Y", 0.0632, 0.5974, 0.902], ["O", 0.1349, 0.5333, 0.5908], ["O", 0.796, 0.9563, 0.8423], ["O", 0.9977, 0.6703, 0.6389], ["O", 0.6468, 0.7692, 0.8743], ["Hf", 0.9105, 0.2821, 0.9144], ["O", 0.6908, 0.5228, 0.8592], ["Hf", 0.6501, 0.6027, 0.6452], ["O", 0.4099, 0.8742, 0.4656], ["O", 0.7647, 0.9498, 0.6952], ["Y", 0.9418, 0.5955, 0.5703], ["O", 0.4009, 0.7549, 0.8458], ["Y", 0.6347, 0.2735, 0.77], ["Y", 0.9535, 0.188, 0.6232], ["Hf", 0.5393, 0.6337, 0.8574], ["O", 0.0692, 0.8076, 0.8124], ["O", 0.5288, 0.1312, 0.6731], ["O", 0.9963, 0.7716, 0.5575], ["Y", 0.3826, 0.9361, 0.5512], ["O", 0.8667, 0.376, 0.4702], ["O", 0.5655, 0.7909, 0.7594], ["Hf", 0.0607, 0.8419, 0.6168], ["O", 0.9391, 0.4378, 0.8869], ["O", 0.5122, 0.0528, 0.5028], ["O", 0.7129, 0.4264, 0.6545], ["O", 0.2699, 0.8192, 0.7718], ["Hf", 0.3904, 0.4321, 0.7946], ["O", 0.5011, 0.0622, 0.5921], ["Hf", 0.1223, 0.4826, 0.764], ["O", 0.7598, 0.2329, 0.7044], ["Y", 0.1801, 0.3927, 0.5398], ["O", 0.5464, 0.5069, 0.509], ["O", 0.766, 0.656, 0.6955], ["N", 0.8822, 0.8085, 0.9792], ["Y", 0.3955, 0.7424, 0.7255], ["O", 0.8737, 0.8901, 0.4627], ["O", 0.3877, 0.8626, 0.9764], ["Hf", 0.3962, 0.4482, 0.6848], ["O", 0.7781, 0.2967, 0.8221], ["Hf", 0.3376, 0.4143, 0.9023], ["O", 0.0181, 0.0082, 0.5863], ["O", 0.3278, 0.5203, 0.5462], ["Hf", 0.6464, 0.2609, 0.6454], ["N", 0.7985, 0.6794, 0.7936], ["O", 0.049, 0.2172, 0.9588], ["O", 0.863, 0.863, 0.6278], ["Hf", 0.8575, 0.1307, 0.8311], ["O", 0.4583, 0.3138, 0.946], ["N", 0.4648, 0.3463, 0.6376], ["Y", 0.6668, 0.9534, 0.6332], ["O", 0.6014, 0.2901, 0.5695], ["O", 0.773, 0.5641, 0.9516], ["O", 0.2914, 0.5933, 0.6572], ["Hf", 0.6459, 0.1228, 0.5504], ["Hf", 0.2282, 0.7016, 0.8209], ["O", 0.3688, 0.3767, 0.4735], ["O", 0.7307, 0.456, 0.7579], ["Hf", 0.1301, 0.0936, 0.5404], ["Y", 0.874, 0.9103, 0.541], ["O", 0.3022, 0.514, 0.8471], ["O", 0.0068, 0.139, 0.6934], ["O", 0.3352, 0.293, 0.57], ["N", 0.7479, 0.1999, 0.9021], ["O", 0.2347, 0.3342, 0.7785], ["Y", 0.8501, 0.4912, 0.8223], ["O", 0.1993, 0.2149, 0.4957], ["O", 0.5819, 0.7243, 0.9601], ["O", 0.4639, 0.3611, 0.7369], ["O", 0.752, 0.5977, 0.5892], ["N", 0.7554, 0.1435, 0.6092], ["Hf", 0.8845, 0.804, 0.6904], ["Y", 0.6051, 0.9351, 0.8088], ["Y", 0.3721, 0.138, 0.8298], ["O", 0.4872, 0.0783, 0.7732], ["N", 0.5041, 0.0189, 0.8699], ["O", 0.427, 0.7526, 0.5533], ["O", 0.5211, 0.5866, 0.6976], ["O", 0.9869, 0.3881, 0.6471], ["Y", 0.1088, 0.9286, 0.7564], ["Hf", 0.7544, 0.735, 0.9274], ["O", 0.6081, 0.7699, 0.6256], ["O", 0.7409, 0.1715, 0.4983], ["N", 0.9949, 0.1662, 0.8743]]}, "definitions": "The barrier for holes is the channel's valence edge less the insulator's, and that for electrons is the insulator's conduction edge less the channel's. By our own rule, the glass's valence edge passes over one filled level for every 20 anions, which in oxides usually puts it 0.2 to 0.7 eV under the highest, and with nitrogen can put it further. Its conduction edge passes over up to as many empty levels that are spread over fewer than ten atoms.", "run_times": ["r²SCAN and HSE06 on the channel's crystal in our DFT code (8 atoms): 40 s on 16 vCPUs (AMD EPYC).", "melt, quench and vibrations of the glass with PET-MAD, 6 runs (95 atoms): 874 to 1,043 s each on 4 vCPUs (Intel Xeon).", "r²SCAN relaxation of the glass in our DFT code, 6 runs (95 atoms): 174 to 1,199 s each on 16 vCPUs (AMD EPYC, Intel Xeon).", "levels of the glass in our DFT code, once with HSE06 and twice with dielectric-dependent PBE0, 6 runs (95 atoms): 443 to 606 s each on 16 vCPUs (AMD EPYC, Intel Xeon).", "melt and quench of the insulator on the channel with PET-MAD, 10 runs (220 atoms): 545 to 1,591 s each on 16 vCPUs (AMD EPYC, Intel Xeon).", "r²SCAN relaxation of the stack in our DFT code, 10 runs (220 atoms): 201 to 731 s each on 16 vCPUs (AMD EPYC, Intel Xeon)."]}